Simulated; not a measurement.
{"material": "amorphous SiO₂/largely crystalline HfO₂ with an oxide layer of 50% Na and 50% Ti", "family": "dipole layers between amorphous silica and largely crystalline hafnia", "design": {"dopant": "Ti", "codopant": "Na", "share": 50}, "added_cations_1e14_per_cm2": {"Na": 3.63, "Ti": 3.63}, "method": "Learned potentials made this structure. NEP89 quenched the two films, and PET-MAD relaxed them, and then, with every mass set to 25 u, melted the middle of the stack at 5000 K, held it at 3200 K for 4.5 ps, cooled it to 1400 K in 9 ps and then to 100 K, and relaxed it. r²SCAN at 500 eV (PAW, Γ point, dipole correction) then relaxed it for up to 12 steps, towards 0.12 eV/Å. Atoms tagged 0 stayed where the potentials put them, and those tagged 2 moved as one body. The undoped stacks' and crystalline oxides' values were calculated beforehand in the DFT code, with the same PAW files. A threshold shift is the vacuum step of a blank, which is the same stack with a layer of HfO₂, less this stack's.", "check_against_measurements": "This method missed its check: for six elements, differences between mean shifts were 0.32 V off, where 0.25 was allowed and predicting no change gives 0.44. That supports a large change's direction, and not its size. The other quantities are unchecked. No measured shift was compared for Na. Measured with Ti alone, in other stacks: about +0.25 V for 1 nm of its oxide (Maeng et al., Applied Physics Letters 96, 082905, 2010).", "limits": "There is no silicon channel, gate metal or fixed charge, and the layer was put at the interface by hand. The potentials have no explicit long-range electrostatics. PET-MAD's energies favour large dipoles more than r²SCAN's do, so it probably exaggerates differences between layers. The slab's free faces can set its gap. The melt's height is fixed by an assumed volume for each oxide, which the added thickness mostly repeats.", "note": "This is one small glass. Its step scatters from glass to glass by 0.6 to 1.2 V, depending on the layer, so only the mean of many is a prediction. A state's shares are as the DFT code divides it among the atoms, and another division would give other shares.", "zero_of_the_shifts": "The blank only adds HfO₂ to HfO₂, which should shift nothing, yet its vacuum step lies 0.26 ± 0.05 V from that of the stack with no layer, for an unknown cause. So the zero of these shifts is unsure by about that much, and those from the blank were mostly more negative than the measured ones.", "threshold_shift_of_all_cells_V": {"mean": -0.97, "standard_error": 0.075, "cells": 127, "mean_from_the_stack_with_no_layer": -0.704}, "r2SCAN": {"vacuum_step_hafnia_less_silica_eV": 1.165, "slab_gap_eV": 2.912, "highest_filled_state_shares": {"O": 0.93, "Si": 0.01, "Hf": 0.05, "Ti": 0.0, "Na": 0.01}, "lowest_empty_state_shares": {"O": 0.7, "Si": 0.26, "Hf": 0.0, "Ti": 0.01, "Na": 0.04}, "threshold_shift_V": -2.86, "largest_force_left_eV_per_angstrom": 0.112, "dopants": {"Na": {"effective_coordination_number": 4.38, "oxygen_bond_angstrom": 2.394, "share_of_its_oxygens_on_Si": 0.53, "share_of_its_oxygens_on_Hf": 0.58}, "Ti": {"effective_coordination_number": 4.42, "oxygen_bond_angstrom": 1.882, "share_of_its_oxygens_on_Si": 0.33, "share_of_its_oxygens_on_Hf": 0.53}}, "Si_O_Si_bridges": 43, "oxygens_on_one_Si": 10, "O_O_bonds": 0}, "structure_from_the_learned_potentials": {"cell_angstrom": [10.5, 10.5, 28.0], "elements": "O O O O O Si Si O O O O O O O Si O O Si O O O Si Si Si Si O O Si O O O Si O Si O O O O O O O Si O O O Si O Si O O Si Si O O Si O Si O O Si Si O O O Si O Si O O Si O Si O O O O Hf Hf O Hf Hf O O O O O O O O Hf O O Hf Hf O Hf O Hf Hf O O O Hf O Hf Hf O Hf O Hf O O O O Hf O Hf Hf O Hf O Hf O Hf O O O O O O O O O O O O O O O Hf Hf Hf O O Ti O O Na Na O O O O Na O Ti O Ti O O Ti Na", "tags": "000100001100000111100001011101001111100100100110101111101101001110011110211212212211111222212122211111211222112122121222111211122212112221212112111111111111111111", "positions_angstrom": [[8.595, 2.858, 5.154], [7.49, 2.323, 7.465], [4.572, 2.184, 7.749], [6.175, 2.919, 15.55], [8.938, 7.068, 8.406], [7.246, 3.088, 6.056], [4.482, 1.883, 6.16], [7.182, 4.684, 6.338], [7.494, 2.968, 11.338], [3.057, 1.19, 9.426], [0.291, 10.341, 7.819], [3.583, 8.041, 5.702], [9.866, 8.601, 6.113], [5.073, 6.066, 6.267], [10.054, 2.414, 5.757], [9.626, 4.644, 11.552], [0.735, 6.542, 12.46], [4.005, 2.57, 9.288], [3.507, 4.115, 9.449], [5.875, 2.416, 5.476], [7.478, 7.368, 6.304], [3.532, 6.531, 6.307], [8.811, 2.454, 8.387], [3.354, 8.706, 11.862], [6.568, 6.095, 6.841], [8.792, 3.786, 9.24], [2.695, 9.296, 10.493], [2.044, 5.909, 11.781], [2.935, 6.519, 7.827], [3.187, 7.091, 11.927], [10.207, 0.818, 5.419], [3.209, 9.513, 6.29], [2.316, 4.598, 12.665], [9.309, 8.934, 11.762], [0.044, 9.173, 12.772], [1.74, 5.891, 15.295], [8.943, 1.142, 9.257], [2.65, 5.409, 5.493], [6.499, 6.269, 8.462], [5.148, 2.346, 10.436], [4.184, 0.282, 5.915], [2.167, 3.931, 6.034], [1.689, 5.783, 10.125], [8.343, 9.506, 7.932], [10.048, 2.59, 7.367], [7.61, 6.833, 9.503], [6.169, 1.365, 12.937], [9.527, 10.202, 8.829], [7.513, 5.599, 10.554], [0.786, 3.398, 5.33], [5.116, 4.151, 15.343], [1.135, 9.957, 13.713], [9.722, 9.499, 10.259], [5.016, 9.782, 9.377], [9.701, 6.074, 12.354], [2.064, 4.099, 7.668], [3.414, 10.092, 9.29], [9.049, 3.072, 14.648], [1.741, 9.798, 5.695], [8.318, 4.209, 10.725], [8.673, 8.107, 7.137], [3.147, 9.31, 7.892], [9.109, 7.335, 11.467], [4.978, 9.039, 11.839], [6.021, 9.416, 10.637], [3.262, 2.797, 5.629], [2.335, 5.307, 8.739], [6.983, 8.218, 10.115], [6.782, 0.369, 10.66], [6.358, 1.796, 11.399], [7.94, 9.429, 12.493], [0.245, 10.005, 6.229], [4.134, 2.777, 22.779], [5.236, 2.905, 19.114], [5.168, 8.023, 17.17], [1.692, 2.776, 22.839], [9.11, 1.032, 18.673], [2.842, 4.525, 22.414], [9.342, 8.025, 20.825], [1.261, 9.649, 17.331], [0.253, 6.275, 21.315], [9.383, 9.78, 22.775], [2.681, 6.242, 18.922], [1.108, 2.999, 15.443], [2.432, 7.965, 17.137], [5.218, 9.751, 19.163], [3.71, 3.572, 14.857], [9.382, 2.78, 22.778], [6.941, 2.778, 22.832], [2.841, 1.025, 22.413], [6.622, 1.028, 21.014], [10.35, 4.604, 17.206], [8.088, 4.527, 22.406], [3.814, 4.54, 18.706], [1.692, 9.774, 22.838], [0.255, 2.777, 21.309], [9.344, 1.034, 20.821], [1.209, 6.194, 17.445], [3.706, 0.988, 18.726], [5.217, 6.221, 19.144], [10.404, 7.948, 17.189], [8.029, 2.759, 19.006], [2.841, 8.024, 22.415], [5.051, 1.033, 17.25], [6.578, 6.473, 17.405], [5.503, 6.278, 21.305], [6.617, 4.528, 21.015], [8.088, 8.026, 22.407], [7.681, 8.263, 17.279], [6.537, 2.625, 17.567], [4.094, 1.028, 20.827], [8.848, 0.363, 14.651], [6.941, 6.278, 22.831], [4.134, 9.78, 22.785], [9.089, 8.098, 18.731], [4.093, 8.031, 20.828], [3.837, 7.976, 18.692], [8.091, 1.028, 22.405], [1.37, 1.026, 21.023], [0.257, 9.775, 21.308], [10.494, 6.276, 19.191], [9.076, 4.555, 18.697], [10.266, 1.261, 16.921], [5.504, 2.777, 21.306], [2.329, 4.366, 17.297], [0.834, 1.028, 13.678], [0.078, 2.743, 19.091], [1.368, 4.528, 21.028], [1.694, 6.275, 22.846], [4.137, 6.278, 22.782], [0.014, 9.842, 19.027], [6.942, 9.778, 22.833], [4.986, 4.838, 16.87], [2.696, 9.715, 18.864], [9.339, 4.533, 20.823], [4.09, 4.531, 20.825], [9.383, 6.277, 22.786], [7.964, 9.87, 19.044], [1.37, 8.022, 21.026], [6.432, 9.824, 17.475], [5.503, 9.778, 21.309], [7.833, 4.695, 14.965], [7.625, 1.004, 17.208], [6.619, 8.028, 21.016], [7.284, 0.072, 13.909], [7.589, 4.392, 17.14], [5.931, 5.044, 14.295], [9.118, 7.991, 15.256], [3.073, 7.784, 15.015], [7.594, 6.448, 15.74], [1.163, 9.462, 15.242], [2.212, 1.078, 17.245], [7.978, 6.312, 18.868], [4.499, 1.234, 14.976], [6.302, 9.942, 15.217], [1.293, 2.783, 17.579], [2.65, 9.439, 13.13], [2.046, 4.311, 14.573], [2.696, 2.756, 18.998], [8.991, 5.873, 13.745], [10.136, 1.744, 15.035], [6.462, 0.454, 8.17]]}, "structure_after_r2SCAN": {"cell_angstrom": [10.5, 10.5, 28.0], "elements": "O O O O O Si Si O O O O O O O Si O O Si O O O Si Si Si Si O O Si O O O Si O Si O O O O O O O Si O O O Si O Si O O Si Si O O Si O Si O O Si Si O O O Si O Si O O Si O Si O O O O Hf Hf O Hf Hf O O O O O O O O Hf O O Hf Hf O Hf O Hf Hf O O O Hf O Hf Hf O Hf O Hf O O O O Hf O Hf Hf O Hf O Hf O Hf O O O O O O O O O O O O O O O Hf Hf Hf O O Ti O O Na Na O O O O Na O Ti O Ti O O Ti Na", "tags": "000100001100000111100001011101001111100100100110101111101101001110011110211212212211111222212122211111211222112122121222111211122212112221212112111111111111111111", "positions_angstrom": [[8.595, 2.858, 5.154], [7.49, 2.323, 7.465], [4.572, 2.184, 7.749], [6.521, 2.99, 15.321], [8.938, 7.068, 8.406], [7.246, 3.088, 6.056], [4.482, 1.883, 6.16], [7.182, 4.684, 6.338], [7.586, 2.979, 11.285], [3.107, 1.19, 9.437], [0.291, 10.341, 7.819], [3.583, 8.041, 5.702], [9.866, 8.601, 6.113], [5.073, 6.066, 6.267], [10.054, 2.414, 5.757], [9.69, 4.714, 11.543], [0.914, 6.678, 12.299], [4.026, 2.585, 9.294], [3.52, 4.125, 9.424], [5.875, 2.416, 5.476], [7.478, 7.368, 6.304], [3.532, 6.531, 6.307], [8.811, 2.454, 8.387], [3.46, 8.69, 11.8], [6.568, 6.095, 6.841], [8.835, 3.803, 9.22], [2.75, 9.279, 10.459], [2.199, 5.939, 11.726], [2.935, 6.519, 7.827], [3.39, 7.072, 11.792], [10.207, 0.818, 5.419], [3.209, 9.513, 6.29], [2.46, 4.634, 12.591], [9.386, 8.952, 11.731], [0.136, 9.204, 12.703], [2.152, 6.115, 15.05], [8.959, 1.143, 9.249], [2.65, 5.409, 5.493], [6.499, 6.269, 8.462], [5.209, 2.414, 10.392], [4.184, 0.282, 5.915], [2.167, 3.931, 6.034], [1.709, 5.794, 10.1], [8.343, 9.506, 7.932], [10.048, 2.59, 7.367], [7.619, 6.839, 9.496], [6.21, 1.4, 12.855], [9.527, 10.202, 8.829], [7.554, 5.614, 10.539], [0.786, 3.398, 5.33], [5.451, 4.188, 15.005], [1.273, 10.044, 13.536], [9.79, 9.462, 10.21], [5.065, 9.771, 9.338], [9.91, 6.139, 12.337], [2.064, 4.099, 7.668], [3.466, 10.095, 9.282], [9.31, 3.116, 14.396], [1.741, 9.798, 5.695], [8.394, 4.25, 10.718], [8.673, 8.107, 7.137], [3.147, 9.31, 7.892], [9.152, 7.349, 11.522], [5.066, 9.08, 11.802], [6.099, 9.456, 10.609], [3.262, 2.797, 5.629], [2.335, 5.307, 8.739], [7.039, 8.247, 10.072], [6.814, 0.43, 10.56], [6.416, 1.846, 11.339], [8.007, 9.522, 12.358], [0.245, 10.005, 6.229], [4.481, 2.928, 22.495], [5.559, 3.071, 18.829], [5.46, 8.167, 16.903], [2.039, 2.927, 22.556], [9.429, 1.169, 18.419], [3.189, 4.676, 22.13], [9.689, 8.176, 20.541], [1.563, 9.821, 17.109], [0.6, 6.426, 21.031], [9.73, 9.931, 22.491], [3.0, 6.364, 18.562], [1.373, 3.056, 15.22], [2.758, 8.179, 16.855], [5.537, 9.878, 18.896], [4.034, 3.6, 14.569], [9.729, 2.931, 22.494], [7.288, 2.928, 22.548], [3.188, 1.176, 22.129], [6.969, 1.179, 20.73], [10.622, 4.874, 16.842], [8.435, 4.678, 22.122], [4.135, 4.676, 18.384], [2.039, 9.925, 22.554], [0.602, 2.928, 21.025], [9.692, 1.185, 20.538], [1.519, 6.388, 17.118], [4.045, 1.132, 18.473], [5.523, 6.344, 18.836], [10.724, 8.081, 16.93], [8.372, 2.912, 18.728], [3.188, 8.175, 22.131], [5.405, 1.162, 17.022], [6.866, 6.607, 17.146], [5.85, 6.429, 21.021], [6.964, 4.679, 20.732], [8.436, 8.177, 22.123], [8.008, 8.36, 16.993], [6.877, 2.748, 17.329], [4.441, 1.179, 20.544], [9.072, 0.433, 14.468], [7.288, 6.429, 22.547], [4.482, 9.931, 22.501], [9.412, 8.213, 18.47], [4.44, 8.182, 20.544], [4.137, 8.135, 18.431], [8.438, 1.179, 22.121], [1.717, 1.177, 20.74], [0.604, 9.926, 21.024], [10.834, 6.419, 18.911], [9.445, 4.716, 18.414], [10.605, 1.378, 16.696], [5.851, 2.928, 21.022], [2.666, 4.448, 16.888], [1.008, 1.116, 13.326], [0.417, 2.929, 18.78], [1.715, 4.679, 20.744], [2.041, 6.426, 22.562], [4.484, 6.429, 22.498], [0.33, 9.988, 18.772], [7.289, 9.929, 22.549], [5.295, 4.971, 16.496], [3.013, 9.883, 18.634], [9.686, 4.684, 20.539], [4.437, 4.682, 20.541], [9.73, 6.428, 22.503], [8.286, 9.988, 18.779], [1.717, 8.173, 20.742], [6.776, 9.946, 17.257], [5.85, 9.929, 21.026], [8.119, 4.782, 14.8], [7.962, 1.126, 16.954], [6.966, 8.179, 20.732], [7.471, 0.203, 13.796], [7.915, 4.554, 16.882], [6.294, 4.929, 13.852], [9.316, 8.071, 15.063], [3.988, 7.808, 15.014], [7.533, 6.583, 15.319], [1.25, 9.753, 15.095], [2.6, 1.21, 16.938], [8.31, 6.441, 18.591], [4.636, 1.316, 14.837], [6.499, 10.013, 15.051], [1.64, 2.856, 17.288], [2.766, 9.424, 13.055], [2.372, 4.43, 14.545], [3.018, 2.91, 18.703], [9.474, 5.943, 13.832], [10.408, 1.806, 14.779], [6.479, 0.458, 8.154]]}, "run_times": ["melt and quench of 2 cells with the learned potential PET-MAD, 64 runs (162 atoms): 1,758 to 5,861 s each on 4 vCPUs (AMD EPYC, Intel Xeon).", "r²SCAN relaxation, 127 runs (162 atoms): 90 to 885 s each on 16 vCPUs (AMD EPYC, Intel Xeon).", "HSE06 single point, 4 runs (162 atoms): 445 to 780 s each on 16 vCPUs (AMD EPYC, Intel Xeon)."]}